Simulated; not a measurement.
{"material": "P4₁2₁2 TeO₂(110) on Im-3m Fe(110)", "what": "A dielectric film's permittivity, and the inverse capacitance of its ideal interface, calculated in r²SCAN+rVV10", "check_against_measurements": "The interface capacitance from this method failed its check against measurements, so it is only an ideal, abrupt interface's and shouldn't be taken for a real device's. On six measured capacitors it did worse than guessing, being about 60 m²/F too low for two of amorphous Al₂O₃, for which sapphire stood in, and from 7 too low to 9 too high for the others. The permittivities were far better than guessing, but also missed the bars that were set beforehand: the static one through a few crystals with soft modes, and the electronic one narrowly.", "cell": {"method": "Both lattices are from r²SCAN+rVV10 in VASP, and the electrode is strained to fit the film. This is the pair's smallest fit, whose faces needn't be those that would grow. The learned potential PET-MAD, with D3's dispersion, relaxed 32 placings and chose the endings and how the two lie. The potential has no spin, so it held the electrode rigid, with stand-ins for any Fe or Co. r²SCAN+rVV10 in our DFT code then relaxed the stack to 0.01 eV/Å, within any symmetry that it nearly had, and with the electrode's last 3 Å held where that potential left it. In DFT the electrode started as a ferromagnet. It wasn't searched for unstable modes, and nothing tests whether the two would react.", "film": {"bulk_lattice_lengths_A": [4.776, 4.776, 7.6], "atoms": 84, "thickness_between_outer_atoms_A": 24.6, "plane_at_the_interface_before_relaxing": "2 O and 2 Te"}, "electrode": {"bulk_lattice_lengths_A": [2.855, 2.855, 2.855], "atoms": 45, "thickness_between_outer_atoms_A": 8.2, "plane_at_the_interface_before_relaxing": "9 Fe", "strain_in_the_plane": "+2.5% and −3.4%"}, "shortest_distance_across": "1.82 Å, from the electrode's Fe to the film's O"}, "warnings": ["Some of these results are doubtful; see the notes after them."], "definitions": "The permittivity is along the film's normal. For a film of thickness t, 1/C per area is t/(ε ε₀) plus this one interface's inverse capacitance, and a capacitor's other interface adds its own. t counts from where the film would begin if all its atoms had the density of its middle, and each Å by which that plane is moved into the film adds 11.29/ε m²/F. A negative value only means that the film acts thinner than t. The added oxide thickness is the same quantity in Å of SiO₂. The electrode's imperfect screening is included. A small part of that, the Fermi level's rise within its bands, was worked out from its levels outside the program. Here t counts from 1.69 Å above the electrode's highest atom. Our DFT code's own output counts t from the input's dielectric_boundary, midway between the two sides, and lacks that small part, so it prints another value.", "with_relaxed_ions": {"method": "r²SCAN+rVV10, on 4×4 k-points with 0.15 eV of Gaussian smearing. A charged sheet over the film draws in 3×10¹² electrons per cm², and the values come from a straight line through the potential's change in the film. The ions relax in its field, at 0 K, with the film free along its normal and in shear but clamped in its plane. Constant forces cancel those that the first relaxation left.", "program": "Our DFT code (PAW, 500 eV)", "known_error": "The permittivity was a median of 4% from measurements at room temperature, on 39 crystals, but four of the five measured above 30 came out 18 to 110% too high. The inverse capacitance failed its check, and in trials on about 40 stacks a thicker film, a tighter relaxation or an electrode's finer k-mesh moved it by up to 0.8 m²/F, but for one that then fell into another structure.", "warnings": ["Some of these results are doubtful; see the notes after them."], "why_null": "The film is too thin or uneven for one permittivity, which varies by 12% in its middle.", "moment_of_the_cell_bohr_magnetons": 123.1, "errors_from_the_lines_bend_and_any_leak_alone": {"permittivity": 3.0, "inverse_capacitance_m2_per_F": 0.8}, "static_permittivity": null, "inverse_interface_capacitance_m2_per_F": -0.3, "added_oxide_thickness_A": -0.1, "notes_on_the_results": {"warnings": ["The gate stack's results may be inaccurate because the permittivity varies by 11.6% near the middle of the film. Use a thicker film of one material."]}}, "with_frozen_ions": {"method": "r²SCAN+rVV10, on 4×4 k-points with 0.15 eV of Gaussian smearing. A charged sheet over the film draws in 3×10¹² electrons per cm², and the values come from a straight line through the potential's change in the film. The ions are frozen.", "program": "Our DFT code (PAW, 500 eV)", "known_error": "The permittivity was 5% too high on average, against 36 measured crystals. This inverse capacitance wasn't compared with measurements. A k-mesh twice as fine moved it by up to 0.3 m²/F on ten electrodes. VASP repeated it within 0.5 on five of the six stacks that had a value in both codes.", "moment_of_the_cell_bohr_magnetons": 123.1, "errors_from_the_lines_bend_and_any_leak_alone": {"permittivity": 0.05, "inverse_capacitance_m2_per_F": 0.3}, "electronic_permittivity": 5.03, "inverse_interface_capacitance_m2_per_F": -0.2, "added_oxide_thickness_A": -0.1}, "bulk_crystal": {"method": "The dielectric response of the film's bulk crystal in r²SCAN+rVV10, along the film's normal, at 0 K and in a fixed cell", "program": "our DFT code", "known_error": "Against measurements, the electronic value was 5% too high on average (41 crystals). The static one was a median of 5% off (43), but up to 60% too high where a mode is soft, and over three times too high in rutile.", "pressure_at_this_lattice_GPa": 0.4, "static_permittivity": 21.1, "electronic_permittivity": 5.02}, "structure": {"about": "As relaxed above. The first 84 atoms are the film's.", "cell_in_the_plane_A": [[6.754, 0.0], [0.0, 7.6]], "symbols": "Te Te O O O O O O O O Te Te Te Te O O O O O O O O Te Te Te Te O O O O O O O O Te Te Te Te O O O O O O O O Te Te Te Te O O O O O O O O Te Te Te Te O O O O O O O O Te Te Te Te O O O O O O O O Te Te Fe Fe Fe Fe Fe Fe Fe Fe Fe Fe Fe Fe Fe Fe Fe Fe Fe Fe Fe Fe Fe Fe Fe Fe Fe Fe Fe Fe Fe Fe Fe Fe Fe Fe Fe Fe Fe Fe Fe Fe Fe Fe Fe Fe Fe", "positions_A": "7.16 1.87 39.40; 3.96 0.34 39.40; 6.09 0.36 39.16; 1.92 0.90 39.85; 4.01 1.82 38.27; 3.59 6.51 38.30; 6.82 5.18 37.56; 0.84 2.28 37.59; 5.23 3.33 36.44; 2.58 4.27 36.78; 7.25 3.89 36.37; 4.02 1.92 36.15; 3.75 5.65 36.28; 7.25 7.44 36.09; 2.50 6.98 35.77; 5.17 0.43 36.00; 0.86 1.24 34.87; 6.78 6.04 34.89; 3.53 5.06 34.25; 4.35 2.22 34.09; 1.87 3.18 33.28; 5.95 4.16 33.20; 3.90 3.70 32.99; 0.67 1.78 32.87; 7.12 5.59 32.81; 3.89 -0.10 32.67; 5.96 7.03 32.44; 1.86 0.38 32.40; 4.32 1.29 31.46; 3.51 6.06 31.52; 6.85 5.15 30.79; 0.90 2.31 30.79; 5.20 3.25 29.84; 2.53 4.21 29.88; 0.50 3.72 29.61; 4.01 1.82 29.45; 3.71 5.62 29.44; 0.48 -0.05 29.29; 2.54 7.07 29.13; 5.21 0.45 28.95; 0.95 1.34 28.10; 6.89 6.12 28.11; 3.33 5.17 27.42; 4.16 2.35 27.39; 1.72 3.29 26.41; 5.80 4.27 26.53; 3.77 3.78 26.21; 0.52 1.86 26.10; 6.98 5.67 26.05; 3.76 0.03 25.89; 5.81 7.13 25.76; 1.71 0.49 25.55; 4.21 1.38 24.66; 3.41 6.14 24.76; 6.52 5.21 24.02; 0.54 2.35 24.02; 4.94 3.36 22.93; 2.27 4.28 23.30; 0.24 3.80 22.85; 3.74 1.94 22.57; 3.39 5.69 22.73; 0.21 0.11 22.55; 2.22 7.15 22.49; 4.95 0.58 22.05; 0.76 1.48 21.43; 6.65 6.29 21.23; 2.73 5.20 20.78; 3.70 2.51 20.60; 1.21 3.34 19.39; 5.29 4.52 19.67; 3.27 4.00 19.44; 6.76 1.88 19.33; 6.56 5.88 19.33; 3.26 7.60 19.01; 5.36 7.24 18.88; 1.18 0.44 18.88; 3.51 1.10 17.46; 2.91 5.98 18.20; 5.50 5.14 15.31; 6.36 2.08 17.38; 1.91 7.16 15.28; 5.62 0.23 15.30; 4.61 2.54 16.57; 1.63 3.91 16.11; 4.89 6.62 6.00; 6.01 5.78 8.03; 4.88 6.62 10.07; 6.00 5.77 12.08; 4.84 6.51 14.18; 4.89 4.09 6.00; 6.01 3.25 8.03; 4.88 4.09 10.06; 6.02 3.22 12.05; 4.84 3.96 14.05; 0.39 4.93 6.00; 1.51 4.09 8.03; 0.38 4.94 10.06; 1.50 4.10 12.09; 0.29 4.92 14.12; 2.64 5.78 6.00; 3.76 4.93 8.03; 2.63 5.78 10.07; 3.74 4.94 12.10; 2.55 5.74 14.20; 4.89 1.56 6.00; 6.01 0.71 8.03; 4.89 1.55 10.06; 6.01 0.70 12.12; 4.93 1.54 14.24; 0.39 2.40 6.00; 1.51 1.56 8.03; 0.39 2.40 10.05; 1.51 1.55 12.07; 0.42 2.43 14.10; 2.64 3.25 6.00; 3.76 2.40 8.03; 2.64 3.24 10.06; 3.78 2.37 12.08; 2.67 3.17 14.01; 0.39 7.47 6.00; 1.51 6.62 8.03; 0.38 7.47 10.07; 1.50 6.63 12.10; 0.39 7.52 14.24; 2.64 0.71 6.00; 3.76 7.47 8.03; 2.64 0.71 10.06; 3.76 7.45 12.12; 2.70 0.79 14.15"}, "notes_on_the_results": {"warnings": ["At the interface, 4 O and 2 Te of the film's atoms lost at least half of their bonds within it."]}, "run_times": ["structure search with the learned potential PET-MAD and D3 (129 atoms): 316 s on 16 vCPUs (AMD EPYC).", "r²SCAN+rVV10 relaxation of the stack in our DFT code (129 atoms): 2,427 s on 32 vCPUs (AMD EPYC).", "r²SCAN+rVV10 gating of the stack with frozen ions in our DFT code (129 atoms): 1,220 s on 60 vCPUs (Intel Xeon).", "r²SCAN+rVV10 gating of the stack with relaxed ions in our DFT code (129 atoms): 8,341 s on 60 vCPUs (Intel Xeon).", "r²SCAN+rVV10 dielectric response of the bulk crystal in our DFT code (12 atoms): 99 s on 16 vCPUs (AMD EPYC)."]}